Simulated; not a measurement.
{"formula": "RbZr2(PO4)3", "space_group": "R-3c", "property": "point defect", "of": {"defect": "Nb on Zr's site"}, "method": {"name": "r²SCAN supercell at one k-point, searched from several starting structures in PBEsol, relaxed in VASP, given its energies by single points in our DFT code, corrected for its size, and set against HSE06's band edges", "program": "VASP 6.6.1 for the supercells' structures, with our DFT code for their energies, our DFT code for the band edges and the permittivity, and pydefect 0.10.1 for the correction", "known_error": "Twenty donors' levels were 0.15 eV from measured ones on average, but the seven deeper than 0.1 eV were 0.4 off and the worst 1.4; formation energies were 0.5 eV off for Schottky and Frenkel pairs, nearly all in halides, and a like calculation of neutral oxygen vacancies was 0.8 eV off. All those tests but the oxygen vacancies' had VASP's energies for the supercells, and not our DFT code's. The cells weren't relaxed again in our DFT code, which would usually change the energies only slightly. A capture's relaxation and emission peak are more sensitive to that."}, "notes": ["Charges from +1 to −3 were calculated, in a supercell of 108 atoms whose images lie 9.6 Å apart. There, at one mean-value k-point, away from Γ, VASP relaxed 20 defect structures with PBEsol, and then, with r²SCAN, the best at each charge that the defect held. A relaxation stops, often at its first step in the second functional, once it is predicted to gain under 4 meV more in the first or 8 meV in the second, and that gain is counted. One that runs out of steps may have up to 50 meV left. The size correction (after Kumagai and Oba) uses a static permittivity of 9.5 to 9.7 by axis.", "The remaining notes are on the crystal's structure and ground state.", "The gap in r²SCAN is typically 20 to 30% too narrow, by our tests."], "caution": "Some of these results are doubtful; see the notes after them.", "values": {"host_band_gap_eV": 6.33, "stable_charges": [1, 0, -1, -2], "transition_levels": [{"charges": "+1/0", "above_valence_band_eV": 3.97, "below_conduction_band_eV": 2.35}, {"charges": "0/-1", "above_valence_band_eV": 5.02, "below_conduction_band_eV": 1.3}, {"charges": "-1/-2", "above_valence_band_eV": 6.27, "below_conduction_band_eV": 0.06}], "formation_energy_with_fermi_level_at_valence_band_top_eV": {"+1": -3.65, "0": 0.33, "-1": 5.35, "-2": 11.61}, "formation_energy_with_fermi_level_in_mid_gap_eV": -0.49, "growth_for_these_energies": {"favours_the_defect": "most", "chemical_potentials_from_elements_at_0_K_eV": {"Nb": -2.11, "Zr": -5.46}, "in_equilibrium_with": ["solid NbP from the Materials Project", "solid NbO(PO₄) from the Materials Project", "solid RbNb(PO₄)₂ from OQMD"]}, "unpaired_electrons": {"+1": 0, "0": 1, "-1": 2, "-2": 3}, "capture_of_a_carrier": {"charge_before": 0, "captures": "hole", "zero_phonon_line_eV": 3.97, "relaxation_energy_eV": 1.14, "mean_phonon_energy_meV": 106, "huang_rhys_factor": null, "classical_barrier_to_nonradiative_capture_eV": 1.75, "emission_peak_if_radiative_eV": 2.83, "emission_width_at_300_K_eV": 0.83}}, "structure": {"cell": {"a": 8.707, "c": 24.529}, "sites": [["Rb", "6b", 0, 0, 0], ["Zr", "12c", 0, 0, 0.1511], ["P", "18e", 0.2848, 0, 0.25], ["O", "36f", 0.0262, 0.2017, 0.9004], ["O", "36f", 0.0548, 0.2143, 0.2009]], "relaxed_in": "r²SCAN", "starting_structure": "a calculated one from the Materials Cloud three-dimensional crystals database, as copied in the data set Massive Atomic Diversity"}, "ground_state": {"method": "r²SCAN", "program": "our DFT code", "energy_above_hull_meV_per_atom": 0, "magnetic_order": "none"}, "notes_on_the_results": {"notes": ["Aligned by the mean electrostatic potential, HSE06's valence-band top lies 0.81 eV below r²SCAN's, and its conduction-band bottom 0.38 eV above r²SCAN's, whose gap is 5.13 eV with the supercell's settings. Unless it is said below, a deep level stays put while those edges move, so its depth changes by that edge's shift.", "The formation energies and levels are from single points in our DFT code with r²SCAN, at the same k-point, on the structures that VASP relaxed: the perfect cell's and the defect's at charges of +1, 0, −1, −2 and −3. The elements' energies are our DFT code's too, as the chemical potentials are. The structures, the spins, the orbitals that decide which states count and the relaxation that follows a capture are VASP's. So are r²SCAN's own gap and band edges above, and the energy by which the perfect crystal traps a carrier, which therefore compares only roughly with the energies here.", "At a charge of +1, it has 6 O at 2.00 Å, where Zr had 6 O at 2.08 Å. At a charge of 0, with one unpaired electron and 91% of the atoms' spin on one Nb, it has 6 O at 2.03 to 2.10 Å, where Zr had 6 O at 2.08 Å. At a charge of −1, with two unpaired electrons and 94% of the atoms' spin on one Nb, it has 6 O at 2.12 to 2.17 Å, where Zr had 6 O at 2.08 Å. At a charge of −2, with three unpaired electrons and 84% of the atoms' spin on one Nb, it has 6 O at 2.17 to 2.20 Å, where Zr had 6 O at 2.08 Å.", "At a charge of 0 the defect can capture a hole from the valence-band top, which frees 3.97 eV. The atoms then move, by 2.8 amu^½ Å in mass-weighted distance, and give 1.14 eV to phonons, so the emission peaks at 2.83 eV. Of that relaxation, 0.40 eV is the correction for the cell's size, mostly for the ions' polarisation beyond it. The motion and its forces are only those within the cell. By the forces that set off that motion, the phonons' mean energy is 106 meV, and so the Huang–Rhys factor is 11. That makes the band 0.82 eV wide at half its height in the cold, and 0.83 eV at 300 K. The two states' parabolas cross 1.8 eV up, which is the classical barrier to capture without light. Any error in HSE06's gap passes into these energies. Stiff modes rule the phonons' mean energy, and far softer ones the atoms' motion, so that Huang–Rhys factor can't be trusted. This isn't the light of a transition within Nb's own d or f shells, which wasn't calculated. The hole is taken from its band's edge, though by this method it first traps itself in this crystal, by 0.80 eV, which would lower the zero-phonon line by as much. In our tests in GaN, this method's emission peaks were 0.15 to 0.9 eV too low.", "Where Nb has a partly filled d or f shell, its levels are less sure, since r²SCAN misplaces such a shell. That near the conduction-band bottom, and at so high a charge, (−1/−2) may not lie in the gap at all, given the error of the correction for the cell's size.", "These numbers aren't settled, and are only for information. With the Fermi level at the valence-band top, the formation energy came out at 19.98 eV at a charge of −3.", "O₂ is taken as no richer than at 1000 K and 1 bar, and all else is at 0 K. With the Fermi level less than 3.65 eV above the valence-band top, or less than 0.98 eV below the conduction-band bottom, its energy is below zero, so it would form until it had pushed the Fermi level back.", "The level (−1/−2) lies inside r²SCAN's own conduction band, and would leave the gap if it moved with that edge to HSE06's. By this method, the last electron at a charge of −2 is bound hardly more deeply, if at all, than one that traps itself in the perfect crystal, which gains 0.84 eV with its self-interaction avoided. So it may belong or pass to the host, and that charge may not be stable. Each charge's spin was chosen at a k-point that splits degenerate levels, and in PBEsol unless another came close there, so a higher one may be the true one. Only the nearest neighbours are listed, so longer bonds may be left out. HSE06 often makes so wide a gap too narrow, by a few tenths of an eV or, in the widest, by over 2 eV, so levels may lie further from one edge or both than is given, and one just inside the true gap may be missed. The edges' error also passes into the formation energies of charged states, and of those with a shallow or localised carrier."]}, "run_times": {"this_property": ["Our DFT code, r²SCAN single point (36 atoms, 25 k-points): 17 s on 4 vCPUs (Intel Xeon).", "Our DFT code, HSE06 single point with band energies (36 atoms, 16 k-points, bands at 2 k-points): 89 s on 16 vCPUs (AMD EPYC).", "Our DFT code, r²SCAN single point with band energies (36 atoms, 50 k-points, bands at 4 k-points): 13 s on 16 vCPUs (Intel Xeon).", "Our DFT code, r²SCAN DFPT Γ-point phonons, permittivity and Born charges with their ground state (36 atoms, 25 k-points, further k-points of its own for the field's response): 81 s on 16 vCPUs (AMD EPYC).", "pydefect, finite-size charge corrections, 24 runs: 2 to 4 s each on 4 vCPUs, summing to 68 s.", "Our DFT code, r²SCAN single point, 6 runs (108 atoms, 1 k-point): from 85 s to 5.5 min (spin-polarised, charged cell) on 4 vCPUs (Intel Xeon), summing to 17 min.", "Its runs, timed or not, include those on the perfect crystal, and any on an element, but not those behind its hull of competing phases."]}}